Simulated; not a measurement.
{"formula": "K6Ti2O7", "space_group": "P2_1/c", "property": "electric field gradients and quadrupole couplings", "method": {"name": "r²SCAN", "program": "dft", "known_error": "In our tests on 74 crystals, 83 quadrupole couplings of various elements lay typically 10% from the measured ones, and within 25% four times in five, though small ones can be far off."}, "notes": ["The gradients are for atoms at rest. Vzz is the tensor's principal value of largest size. A coupling is the size of eQVzz/h, for the isotope's tabulated quadrupole moment Q (Stone, IAEA, INDC(NDS)-0833, 2021). A site's number counts its element's sites in the structure's order.", "The remaining notes are on the crystal's structure and ground state.", "In a wide-gap oxide of Ti, V, Nb, Ta, Mo or W, the gap in r²SCAN is typically 0 to 15% below the measured edge of absorption, by our tests."], "caution": "Some of these results are doubtful; see the notes after them.", "values": {"sites": {"K1": {"Vzz_1e21_V_per_m2": -1.14, "asymmetry": 0.47, "isotope": "39K", "quadrupole_coupling_size_MHz": 1.66, "highest_NQR_line_MHz": 0.861}, "K2": {"Vzz_1e21_V_per_m2": 1.36, "asymmetry": 0.72, "isotope": "39K", "quadrupole_coupling_size_MHz": 1.98, "highest_NQR_line_MHz": 1.07}, "K3": {"Vzz_1e21_V_per_m2": -1.66, "asymmetry": 0.26, "isotope": "39K", "quadrupole_coupling_size_MHz": 2.42, "highest_NQR_line_MHz": 1.22}, "Ti": {"Vzz_1e21_V_per_m2": 3.24, "asymmetry": 0.27, "Vzz_axis": "at 58° to its shortest bond (to O)", "isotope": "49Ti", "quadrupole_coupling_size_MHz": 19.4, "highest_NQR_line_MHz": 4.12}, "O1": {"Vzz_1e21_V_per_m2": 1.23, "asymmetry": 0.11, "isotope": "17O", "quadrupole_coupling_size_MHz": 0.759, "highest_NQR_line_MHz": 0.227}, "O2": {"Vzz_1e21_V_per_m2": 1.98, "asymmetry": 0.38, "isotope": "17O", "quadrupole_coupling_size_MHz": 1.23, "highest_NQR_line_MHz": 0.359}, "O3": {"Vzz_1e21_V_per_m2": 1.86, "asymmetry": 0.44, "isotope": "17O", "quadrupole_coupling_size_MHz": 1.15, "highest_NQR_line_MHz": 0.333}, "O4": {"Vzz_1e21_V_per_m2": 1.84, "asymmetry": 0.96, "isotope": "17O", "quadrupole_coupling_size_MHz": 1.14, "highest_NQR_line_MHz": 0.303}}}, "structure": {"cell": {"a": 6.552, "b": 9.267, "c": 11.287, "beta": 123.36}, "sites": [["K", "4e", 0.09, 0.2047, 0.2187], ["K", "4e", 0.2948, 0.526, 0.0455], ["K", "4e", 0.4428, 0.1562, 0.067], ["Ti", "4e", 0.1914, 0.6447, 0.6337], ["O", "2a", 0, 0, 0], ["O", "4e", 0.0013, 0.1986, 0.4275], ["O", "4e", 0.2618, 0.5969, 0.8065], ["O", "4e", 0.4655, 0.6745, 0.6356]], "relaxed_in": "r²SCAN", "starting_structure": "a calculated one from the Materials Project"}, "ground_state": {"method": "r²SCAN", "program": "dft", "energy_above_hull_meV_per_atom": 3, "magnetic_order": "none"}, "notes_on_the_results": {"notes": ["Where the asymmetry is near 1, Vzz's sign and axis say little.", "The remaining notes are on the crystal's structure and ground state.", "The crystal's relaxation began in space group Pc with 30 atoms in the primitive cell, and ended within 0.03 Å of the higher symmetry of space group P2_1/c."]}, "run_times": {"this_property": ["r²SCAN single point with electric field gradients (30 atoms, 72 k-points): 52 s on 16 vCPUs (Intel Xeon)."]}}